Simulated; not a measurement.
{"formula": "BaLaBi2Se6", "space_group": "P2_1/c", "property": "Bader charges", "method": {"name": "r²SCAN+rVV10, with Bader's analysis of the density", "program": "our DFT code", "known_error": "In our tests on over 100 crystals, our DFT code's and VASP's mean charges of an element differed by 0.01 e in the median, and by about 0.3 e at most, in perchlorates, where our DFT code's match a calculation with all the electrons."}, "notes": ["Sites are numbered by element in the order of the structure's list, and are given only where an element's atoms differ by 0.05 e or more.", "A Bader charge is not an oxidation state: in a salt it's usually smaller, and in an alloy it also counts how the atoms share the space.", "Our own script averages the atoms' charges, and gives any maximum of the density on a bond between two like atoms of a non-metal or metalloid to those atoms.", "The values leave out spin–orbit coupling.", "The remaining notes are on the crystal's structure and ground state.", "Without spin–orbit coupling, the gap in r²SCAN+rVV10 of a compound of Pb, Bi or Po can be far wider than the real one, as it is in PbTe and Bi₂Te₃.", "With spin–orbit coupling a gap in r²SCAN+rVV10 is usually too narrow, so it needn't be nearer the real one than the gap without."], "caution": "The crystal's structure or ground state is in some doubt; see the notes after the results.", "structure": {"cell": {"a": 4.339, "b": 15.377, "c": 17.187, "beta": 92.87}, "sites": [["Ba", "4e", 0.2469, 0.2144, 0.3304], ["La", "4e", 0.2126, 0.1272, 0.5926], ["Bi", "4e", 0.2339, 0.6235, 0.4702], ["Bi", "4e", 0.2621, 0.5194, 0.701], ["Se", "4e", 0.1809, 0.5396, 0.2006], ["Se", "4e", 0.2116, 0.0802, 0.9104], ["Se", "4e", 0.2602, 0.1672, 0.1318], ["Se", "4e", 0.2624, 0.7088, 0.021], ["Se", "4e", 0.2708, 0.6749, 0.7818], ["Se", "4e", 0.3233, 0.0139, 0.4438]], "relaxed_in": "r²SCAN+rVV10", "starting_structure": "a guess, made by putting other elements into another crystal's structure, and relaxing or resizing it with learned potentials"}, "values": {"mean_charges_e": {"Ba": 1.47, "La": 1.85, "Bi": 1.11, "Se": -0.92}, "charges_of_unlike_sites_e": {"Se1": -0.92, "Se2": -0.95, "Se3": -0.89, "Se4": -1.06, "Se5": -1.09, "Se6": -0.64}, "mean_basin_volumes_Å3": {"Ba": 27.2, "La": 21.3, "Bi": 24.4, "Se": 31.5}}, "ground_state": {"method": "r²SCAN+rVV10", "program": "our DFT code", "energy_above_hull_meV_per_atom": 0, "magnetic_order": "none"}, "notes_on_the_results": {"notes": ["The remaining notes are on the crystal's structure and ground state.", "The ground state's band edges weren't searched for again with spin–orbit coupling, so its gap with that may be too wide."]}, "run_times": {"this_property": ["Our DFT code, r²SCAN+rVV10 single point with Bader charges (40 atoms, 40 k-points): 42 s on 16 vCPUs (AMD EPYC)."]}}